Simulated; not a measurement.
{"formula": "Ru2HfSi", "space_group": "Fm-3m", "property": "point defect", "of": {"defect": "P on Si's site"}, "method": {"name": "DD-RSH-CAM supercell at one k-point, with the atoms held where r²SCAN left them after a search in PBEsol, and corrected for its size", "program": "VASP 6.6.1, with our DFT code for the band gap and the permittivities, and pydefect 0.10.1 for the correction", "known_error": "Seventeen donors' levels were 0.19 eV from measured ones on average, but the six deeper than 0.1 eV were 0.4 off and the worst 1.7."}, "notes": ["Only the nearest neighbours are listed, so longer bonds may be left out.", "A shallow level's depth isn't the hybrid's own, since the model takes its mass and permittivity from the study in r²SCAN.", "The remaining notes are on the crystal's structure and ground state.", "In an intermetallic compound, boride, carbide or silicide of a transition metal, the gap in r²SCAN can be too wide as well as too narrow."], "caution": "Some of these results are doubtful; see the notes after them.", "values": {"host_band_gap_eV": 0.64, "stable_charges": [1, 0], "transition_levels": [{"charges": "+1/0", "above_valence_band_eV": 0.64, "below_conduction_band_eV": 0.0, "kind": "shallow donor"}]}, "structure": {"cell": {"a": 6.146}, "sites": [["Ru", "8c", 0.25, 0.25, 0.25], ["Hf", "4a", 0, 0, 0], ["Si", "4b", 0.5, 0.5, 0.5]], "relaxed_in": "r²SCAN", "starting_structure": "a calculated one from the Open Quantum Materials Database"}, "ground_state": {"method": "r²SCAN", "program": "our DFT code", "energy_above_hull_meV_per_atom": 0, "magnetic_order": "none"}, "notes_on_the_results": {"notes": ["Charges from +1 to −1 were calculated, in a supercell of 52 atoms whose images lie 9.7 Å apart. There, at one mean-value k-point, away from Γ, VASP relaxed ten defect structures with PBEsol, and then, with r²SCAN, the best at each charge that the defect held. A relaxation stops, often at its first step in the second functional, once it is predicted to gain under 4 meV more in the first or 8 meV in the second, and that gain is counted. One that runs out of steps may have up to 50 meV left. The size correction (after Kumagai and Oba) uses a static permittivity of 54. Across a direct gap of only 0.43 eV that permittivity may be too large, and so the correction too small.", "VASP then ran DD-RSH-CAM on two of the defect's structures and on the perfect cell, with the atoms held. Those are the states that were stable in r²SCAN or might become so, and the hybrid hasn't tested any other charge. The valence-band top is the perfect cell's highest level, moved by r²SCAN's step from its k-point to the true top, and the gap of 0.6 eV is DD-RSH-CAM's by our DFT code. These values leave out spin–orbit coupling, which narrows the ground state's gap by 0.04 eV. DD-RSH-CAM's share of exact exchange falls from 100% at short range to 4% at long range, which is the inverse of the crystal's electronic permittivity, and is half way between at 0.3 Å. Where a band edge is made of d levels whose shell isn't full, DD-RSH-CAM's gap can be far too wide: by 1 to 3 eV in the monoxides from MnO to NiO (Liu et al., 2020, J. Phys.: Condens. Matter 32, 015502). In our tests it is 0.7 eV too wide in TiO₂, whose shell is empty, and in LiCoO₂, whose cobalt has no moment, it is 6.5 eV where HSE06 gives 4.2.", "As the Fermi level rises through the gap, the defect's charge goes from +1 to 0. (+1/0) is shallow: no deeper state of its electron was found, and a hydrogen-like model with a calculated band mass of 0.6 free-electron masses binds it by under 0.01 eV. No negative state was found to be stable in the gap.", "Counting from the valence-band top, the study from r²SCAN's energies, in HSE06's gap of 0.8 eV, has (+1/0) shallow, under 0.01 eV from the conduction-band bottom by a hydrogen-like model.", "At a charge of +1, it has 8 Ru at 2.65 Å and 6 Hf at 3.08 Å, where Si had 8 Ru at 2.66 Å and 6 Hf at 3.07 Å.", "In DD-RSH-CAM some of the charge is in a band at a charge of 0, so that state is left out.", "This method can miss carriers that trap themselves on low-spin Co in its oxides, so it may miss one on Ru here, and a shallow level may in truth be deep. At a charge of −1 the extra electrons spread widely from each of the search's usual starting structures that settled in PBEsol, whose conduction band lies too low. So four distorted starting structures were relaxed again at a k-point where that band lies 0.29 eV higher. None gave a settled structure with those electrons localised in the gap. A DX centre isn't ruled out.", "These further numbers aren't settled. A state at a charge of 0 isn't counted, since some of the charge is in a band. If it is counted, then by DD-RSH-CAM's own states, at +1 and 0, (+1/0) lies 0.00 eV below the conduction-band bottom. The energy of so spread an electron depends on the cell. At its one k-point, the perfect crystal's lowest empty level lies 0.20 eV above the conduction-band bottom, and the electron gains up to 0.08 eV by exchange with itself."]}, "run_times": {"this_property": ["Our DFT code, r²SCAN DFPT permittivity and Born charges with their ground state (4 atoms, 9×9×9 k-mesh, 14×14×14 k-mesh for the density and further k-points of its own for the field's response): 36 s on 4 vCPUs (AMD EPYC).", "Our DFT code, RPA@r²SCAN dielectric matrix at one q-point with its ground state (4 atoms, 2×2×2 k-mesh, 521 empty bands, 150 eV screening cutoff): 8 s on 4 vCPUs (Intel Xeon).", "Our DFT code, DD-RSH-CAM single point (4 atoms, 6×6×6 k-mesh): 13 s on 16 vCPUs (Intel Xeon).", "Our DFT code, r²SCAN single point (4 atoms, 6×6×6 k-mesh): 5 s on 4 vCPUs (Intel Xeon).", "Our DFT code, HSE06 single point (4 atoms, 6×6×6 k-mesh): 8 s on 16 vCPUs (Intel Xeon).", "Our DFT code, r²SCAN single point with band energies (4 atoms, 7×7×7 k-mesh, bands at 4 k-points): 5 s on 4 vCPUs (Intel Xeon).", "Our DFT code, r²SCAN DFPT Γ-point phonons, permittivity and Born charges with their ground state (4 atoms, 9×9×9 k-mesh, 14×14×14 k-mesh for the density and further k-points of its own for the field's response): 35 s on 4 vCPUs (AMD EPYC).", "pydefect, finite-size charge corrections, 10 runs: 2 to 3 s each on 4 vCPUs (AMD EPYC), summing to 23 s.", "Its runs, timed or not, include those on the perfect crystal, and the semilocal search for the defect's structures."]}}